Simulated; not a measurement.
{"formula": "C8H11NO2S", "space_group": "P-1", "property": "Bader charges", "method": {"name": "r²SCAN+rVV10, with Bader's analysis of the density", "program": "our DFT code", "known_error": "In our tests on over 100 crystals, our DFT code's and VASP's mean charges of an element differed by 0.01 e in the median, and by about 0.3 e at most, in perchlorates, where our DFT code's match a calculation with all the electrons."}, "notes": ["Sites are numbered by element in the order of the structure's list, and are given only where an element's atoms differ by 0.05 e or more.", "A Bader charge is not an oxidation state: in a salt it's usually smaller, and in an alloy it also counts how the atoms share the space.", "Our own script averages the atoms' charges, and gives any maximum of the density on a bond between two like atoms of a non-metal or metalloid to those atoms.", "The remaining notes are on the crystal's structure and ground state.", "In a crystal of molecules, the gap in r²SCAN+rVV10 was typically 35 to 45% narrower than by G₀W₀ in our tests."], "caution": "The crystal's structure or ground state is in some doubt; see the notes after the results.", "values": {"mean_charges_e": {"C": 0.0, "H": 0.1, "O": -1.4, "N": -1.46, "S": 3.16}, "charges_of_unlike_sites_e": {"C1": 0.0, "C2": -0.03, "C3": -0.03, "C4": -0.04, "C5": -0.04, "C6": 0.33, "C7": -0.2, "C8": -0.02, "H1": 0.05, "H2": 0.09, "H3": 0.02, "H4": 0.1, "H5": 0.05, "H6": 0.07, "H7": 0.11, "H8": 0.03, "H9": 0.04, "H10": 0.49, "H11": 0.07}, "mean_basin_volumes_Å3": {"C": 10.6, "H": 6.0, "O": 17.8, "N": 13.1, "S": 5.5}}, "structure": {"cell": {"a": 5.694, "b": 9.058, "c": 8.611, "alpha": 82.34, "beta": 88.02, "gamma": 70.18}, "sites": [["C", "2i", 0.0555, 0.0671, 0.1721], ["C", "2i", 0.1116, 0.8253, 0.3499], ["C", "2i", 0.1586, 0.1663, 0.055], ["C", "2i", 0.1374, 0.1192, 0.6074], ["C", "2i", 0.2052, 0.9174, 0.2402], ["C", "2i", 0.1959, 0.8792, 0.7838], ["C", "2i", 0.2678, 0.4969, 0.7292], ["C", "2i", 0.2916, 0.9719, 0.6754], ["H", "2i", 0.0756, 0.1828, 0.9384], ["H", "2i", 0.1094, 0.5888, 0.668], ["H", "2i", 0.1235, 0.284, 0.0887], ["H", "2i", 0.2106, 0.452, 0.8427], ["H", "2i", 0.2327, 0.7104, 0.4023], ["H", "2i", 0.2134, 0.191, 0.5235], ["H", "2i", 0.3479, 0.4029, 0.6564], ["H", "2i", 0.3598, 0.111, 0.046], ["H", "2i", 0.4, 0.8741, 0.2069], ["H", "2i", 0.313, 0.6916, 0.9664], ["H", "2i", 0.4873, 0.9282, 0.6462], ["O", "2i", 0.3136, 0.5302, 0.1336], ["O", "2i", 0.4244, 0.36, 0.388], ["N", "2i", 0.3599, 0.7317, 0.8573], ["S", "2i", 0.4973, 0.5815, 0.7612]], "relaxed_in": "r²SCAN+rVV10", "starting_structure": "a measured one from the Crystallography Open Database"}, "ground_state": {"method": "r²SCAN+rVV10", "program": "our DFT code", "energy_above_hull_meV_per_atom": 178, "magnetic_order": "none"}, "notes_on_the_results": {"notes": ["The remaining notes are on the crystal's structure and ground state.", "The crystal's relaxation moved far from the starting structure.", "Its volume ends 8% smaller and its cell's c ends 7% shorter than in the measured structure from which it began. The calculation leaves out thermal and zero-point expansion."]}, "run_times": {"this_property": ["Our DFT code, r²SCAN+rVV10 single point with Bader charges (46 atoms, 112 k-points): 28 s on 16 vCPUs (AMD EPYC)."]}}